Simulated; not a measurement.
{"formula": "Ag2Al2TeSe3", "space_group": "C2", "property": "large polarons", "method": {"name": "r²SCAN+rVV10, by Fröhlich's model and Feynman's solution of it, from the band masses, the Born charges and the vibrations at Γ, with the response to a field in r²SCAN", "program": "dft", "known_error": "In our tests on six simple semiconductors and halides, the electrons' coupling lay within 20% of the value that follows from measurements in five (listed by Devreese, arXiv:cond-mat/0004497) and was half of it in CuCl (whose measured phonon we took from memory), and holes, edges of d or f bands and compounds of Pb, Bi or Po weren't tested."}, "notes": ["Spin–orbit coupling is left out. Where an edge is made of the levels of Te or Se, other than s levels, it can change that carrier's mass severalfold, and the other values change with the mass.", "Masses are in electron masses, at the polar phonons' energy from each band edge, and α is the Fröhlich coupling. The model leaves out short-range forces, which can trap a carrier whatever its α.", "Here k is in the reciprocal vectors of the cell that is given.", "The remaining notes are on the crystal's structure and ground state.", "r²SCAN+rVV10 puts Cu's and Ag's filled d levels too high, so such a compound's gap is typically 0.6 to 1.1 eV too narrow, and can close."], "values": {"electron_frohlich_coupling": 0.336, "electron_polaron_binding_meV": 11, "electron_polaron_mass_m_e": 0.17, "hole_frohlich_coupling": 0.647, "hole_polaron_binding_meV": 20, "hole_polaron_mass_m_e": 0.65, "mean_longitudinal_polar_phonon_meV": 31}, "structure": {"cell": {"a": 12.573, "b": 6.013, "c": 6.137, "beta": 117.71}, "sites": [["Ag", "4c", 0.133, 0, 0.873], ["Al", "4c", 0.129, 0.5251, 0.3892], ["Te", "2a", 0, 0.2886, 0], ["Se", "2b", 0, 0.7369, 0.5], ["Se", "4c", 0.2495, 0.2697, 0.7107]], "relaxed_in": "r²SCAN+rVV10", "starting_structure": "a calculated one from the Open Quantum Materials Database"}, "ground_state": {"method": "r²SCAN+rVV10", "program": "dft", "energy_above_hull_meV_per_atom": 29, "magnetic_order": "none"}, "notes_on_the_results": {"notes": ["ε∞ is 6.52 and ε₀ is 8.72, and 1/ε∞ − 1/ε₀, as a mean over directions, is 0.0386. The longitudinal polar modes that screen most lie between 12 and 47 meV. One mean stands for them only roughly.", "Electrons, at Γ: the conductivity mass is 0.16, and α uses ⟨√m⟩² = 0.16. Summed over the polar modes, α is 0.34, and with a mean phonon of 31 meV the length √(ħ/2mω) is 27.6 Å. The polaron is bound by 10.6 meV, and its mass is 0.17.", "Holes, at Γ: the conductivity mass is 0.56, and α uses ⟨√m⟩² = 0.58. Summed over the polar modes, α is 0.65, and with a mean phonon of 31 meV the length √(ħ/2mω) is 14.5 Å. The polaron is bound by 20.2 meV, and its mass is 0.65. With the band's anisotropy, the coupling adds to the polaron's mass, to first order, as α = 0.81 would in a round band. By direction and band, the masses run from about 0.18 to 1.4 or more, so one mass stands for them only roughly. Another valley at a point near k = (0.5, 0, 0.37), 0.09 eV further from the gap, is left out.", "Each band within 0.12 eV of an edge is calculated out to 0.4 Å⁻¹ from it, and interpolated smoothly between the calculated directions. The conductivity mass is from the carriers' mean squared speed in those bands, by Boltzmann's weights. Their kT is set to two fifths of the phonons' energy, so that a parabolic band's current would be carried at that energy.", "For the coupling and the range of masses, a band is taken as a parabola in each direction, which understates α and the polaron's mass where it flattens further out. Where it doesn't reach the phonons' energy, the parabola is fitted where it comes nearest to that, and is rough. In the coupling, a split-off band counts by its Boltzmann factor at 300 K, or is left out if it's over 0.04 eV away and flat in some direction. A polaron's mass is the conductivity mass times the factor that Feynman's whole solution gives for the ellipsoid that best fits its band."]}, "run_times": {"this_property": ["r²SCAN+rVV10 finite-difference Γ-point phonons with their ground state (8 atoms, 75 k-points): 63 s on 16 vCPUs (AMD EPYC).", "r²SCAN DFPT permittivity and Born charges with their ground state (8 atoms, 75 k-points, 7×7×7 k-mesh for the density and further k-points of its own for the field's response): 63 s on 16 vCPUs (AMD EPYC).", "r²SCAN+rVV10 single point with band energies (8 atoms, 50 k-points, bands at 105 k-points): 11 s on 16 vCPUs (AMD EPYC).", "r²SCAN+rVV10 single point with band energies, 3 runs (8 atoms, 50 k-points): from 17 s (bands at 34 k-points) to 18 s (bands at 41 k-points) on 4 vCPUs (AMD EPYC), summing to 52 s.", "Together these used 40 vCPU-minutes."]}}